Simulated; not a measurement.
{"material": "amorphous Al₅₅Si₃₀La₁₅ oxynitride with 26% N", "nominal_atomic_percent": {"Al": 22.36, "La": 6.1, "N": 15.43, "O": 43.92, "Si": 12.19}, "how_its_cells_were_made": "The learned potential PET-MAD-S 1.6 cooled 6 melts of about 98 atoms (starting temperature 3700 to 4200 K) at 82 to 92 K/ps, with its pressure corrected to DFT's, to 45% of their starting temperature, and then to 300 K in a few ps. VASP, in r²SCAN+rVV10 without spin, then relaxed each glass's atoms and volume at 0 K. Springs kept the hot anions from pairing. So fast a quench leaves more disorder than a real glass has, and the composition may really crystallise or unmix.", "cell": "Number 3 of 6. One cell's values scatter about the glass's.", "atoms_in_the_cell": {"Al": 21, "La": 6, "N": 15, "O": 42, "Si": 12}, "structure": {"method": "A learned potential's quench, last relaxed in r²SCAN+rVV10 by our DFT code.", "cubic_cell_side_angstrom": 10.646, "positions_angstrom": {"Al": [[3.31, 0.93, 9.44], [1.6, 1.11, 0.94], [3.53, 6.06, 6.66], [4.92, 7.46, 1.16], [2.04, 8.55, 2.42], [5.11, 1.23, 7.28], [9.88, 10.29, 7.16], [5.4, 4.68, 1.79], [9.64, 0.74, 10.31], [10.15, 7.49, 7.18], [7.67, 9.15, 5.88], [4.24, 2.63, 0.51], [7.64, 0.43, 8.72], [0.02, 1.74, 5.38], [0.98, 9.34, 9.5], [9.82, 8.43, 1.11], [6.93, 3.31, 9.86], [7.32, 9.5, 2.5], [5.95, 10.08, 0.25], [9.64, 0.65, 2.55], [5.8, 0.3, 4.42]], "La": [[9.6, 4.5, 8.06], [7.01, 6.82, 9.47], [4.1, 3.19, 4.5], [10.17, 7.2, 4.09], [1.92, 5.25, 1.65], [2.91, 9.59, 6.23]], "N": [[3.13, 5.6, 8.61], [0.24, 6.12, 6.26], [3.94, 5.01, 3.12], [3.45, 2.71, 9.48], [5.63, 4.4, 8.92], [9.14, 9.49, 2.43], [5.38, 5.47, 6.24], [8.16, 4.7, 10.14], [4.36, 0.35, 0.28], [2.18, 10.36, 2.08], [2.99, 2.1, 1.77], [8.38, 1.97, 2.64], [6.02, 2.97, 0.96], [8.06, 1.68, 10.42], [3.46, 7.49, 2.3]], "O": [[4.56, 7.62, 10.06], [0.33, 1.04, 3.68], [5.51, 7.15, 4.07], [6.33, 1.54, 8.47], [7.01, 9.65, 9.6], [8.91, 7.07, 0.49], [6.43, 4.39, 3.21], [10.19, 9.58, 10.48], [7.05, 9.7, 4.26], [8.49, 3.82, 4.57], [8.85, 5.36, 2.37], [9.57, 0.71, 8.59], [0.39, 3.38, 5.83], [6.7, 7.82, 6.4], [0.92, 5.21, 3.86], [7.58, 3.98, 7.25], [6.42, 1.93, 4.47], [9.02, 6.72, 8.23], [3.19, 7.05, 5.09], [5.03, 2.9, 6.67], [2.03, 8.0, 9.81], [10.54, 1.27, 1.08], [6.02, 6.13, 1.07], [2.63, 4.65, 5.9], [6.12, 8.71, 1.43], [9.41, 8.6, 5.9], [7.79, 6.25, 4.61], [1.69, 0.32, 9.92], [0.32, 8.95, 7.89], [3.53, 7.78, 7.55], [0.56, 0.4, 6.33], [2.67, 0.93, 4.69], [8.04, 10.28, 7.12], [0.02, 4.98, 0.43], [1.48, 9.17, 4.12], [4.67, 0.14, 3.13], [3.69, 0.33, 7.91], [8.95, 1.43, 5.24], [6.77, 0.32, 1.6], [0.62, 7.66, 1.89], [5.14, 0.04, 5.97], [3.96, 4.55, 0.44]], "Si": [[7.85, 4.93, 3.59], [5.96, 4.18, 7.25], [8.0, 2.29, 4.26], [3.75, 0.52, 1.88], [3.96, 4.33, 9.36], [7.32, 1.86, 1.31], [3.98, 6.61, 3.71], [6.31, 6.62, 5.39], [3.29, 7.24, 9.09], [9.13, 5.41, 0.67], [1.69, 0.13, 3.71], [1.06, 4.85, 5.47]]}}, "density": {"method": "The volume that VASP's r²SCAN+rVV10 gave after the learned potential's quench.", "known_error": "It was 4% from the measured density (root mean square) in 45 oxide glasses and dense films.", "g_per_cm3": 3.6}, "thermal_conductivity": {"method": "Calculated by the harmonic theory of Allen and Feldman, in r²SCAN+rVV10 without spin, by our plane-wave PAW DFT code. That relaxed the cell's atoms again at its volume, to 0.003 eV/Å, and found its force constants by perturbation theory, at 500 eV and Γ. They were interpolated to 4×4×4 wavevectors, with the long-ranged forces of the Born charges. A mode's diffusivity sums its couplings to the others by the heat flux, and we gave that sum's delta function a Gaussian's standard deviation of 1.5 meV, which is four spacings of the lower half of the modes. The modes have Bose–Einstein statistics, and the structure is frozen at every temperature. Anharmonicity, the long free paths of sound waves, any electrons' heat and a film's interfaces are left out.", "known_error": "It usually reads low, and it failed its check on films. For about 55 bulk oxide glasses at room temperature, it gave a median 0.8 of the measured value, and 0.65 to 1.1 for eight in ten. About a quarter of those were measured as diffusivities, which we multiplied by our own heat capacities. For 19 oxide and nitride films the median was 0.8 too, but that range was 0.5 to 1.6, and it predicted the changes between one laboratory's films no better than assuming none. In–Zn and In–Ga–Zn oxides read 0.45 to 0.75, and no oxide of Hf or Zr could be checked. Other temperatures are nearly unchecked, and the cold values can be much lower still, as Si₃N₄'s was at 100 K.", "at_300_k_w_per_m_k": 0.965, "along_x_y_and_z_at_300_k_w_per_m_k": [0.977, 0.895, 1.02], "by_temperature_w_per_m_k": {"100 K": 0.403, "150 K": 0.612, "200 K": 0.768, "250 K": 0.881, "300 K": 0.965, "400 K": 1.08, "500 K": 1.14, "600 K": 1.18}}, "dielectric_response": {"method": "Perturbation theory in r²SCAN+rVV10 by our DFT code, on a shifted 2×2×2 mesh, with the ions' part from the harmonic modes at Γ. One soft mode can dominate that part in a cell.", "known_error": "These weren't themselves checked against measurements. In 356 oxide cells both constants were a median 2% above those of a method in VASP, whose static constant erred by about 25% against measured oxides. That one was 1.6 to 1.8 times too high for five of nine films with much La or Zr, and only 0.4 to 0.6 of the four highest measured constants, those of Nb₂O₅, SrTa₂O₆, LaLuO₃ and a bismuth borate.", "electronic_dielectric_constant": 3.29, "static_dielectric_constant": 10.8, "mean_born_charges_e": {"Al": 2.7, "La": 3.95, "N": -2.31, "O": -1.97, "Si": 3.07}}, "run_times": ["r²SCAN+rVV10 relaxation, perturbation theory with a field and Allen–Feldman sums in our DFT code (96 atoms): 347 s on 16 vCPUs (AMD EPYC)."]}